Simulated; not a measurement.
{"formula": "KScSeS", "space_group": "R3m", "property": "lattice thermal conductivity", "of": {"temperature_K": 600}, "method": {"name": "the phonons' Boltzmann equation with three-phonon, four-phonon and isotope scattering, and wave-like tunnelling between branches, on forces from r²SCAN", "program": "The DFT code, phono3py 4.13 and FourPhonon 1.3, with our own scripts for the force constants", "known_error": "In our test of r²SCAN near 300 K on 44 crystals that are bonded in three dimensions, it lay typically 13% above single crystals' measured values and 50% above polycrystals', and one in ten was off by a factor of 2."}, "notes": ["Se and S are ordered here on sites with like surroundings, over which a real sample may mix them at random. The conductivity is the ordered model's. Scattering by disorder is left out, so the disordered alloy's may be several times lower, above all where it mixes unlike masses.", "The conductivity is a mean over directions, for the perfect lattice as it is at 0 K, whether or not that survives to this temperature.", "The force constants were fitted to the forces in 150 randomly displaced supercells, with Born charges found by perturbation theory with r²SCAN.", "The strongest bonds set the cubic forces' share, which says little of a loosely held atom.", "The carriers' medians are weighted by the heat that each mode carries, and that of the free path needn't be the product of the other two. These medians follow whichever modes still carry the heat, so more scattering can raise them.", "Branches are counted from the lowest at each wavevector.", "The phonons' mesh has 3,969 wavevectors, and a listed mode's share of the heat is that of all its equivalent wavevectors together. The modes nearest Γ also stand for the longer waves that the mesh misses, so their shares, and those of the lowest frequencies, depend on the mesh.", "Tunnelling between branches is in the conductivity, and is left out of the shares of the heat and of the medians.", "Wavevectors q are in the reciprocal axes of the conventional cell.", "The remaining notes are on the crystal's structure and ground state.", "The gap in r²SCAN is typically 20 to 30% too narrow, by our tests."], "structure": {"cell": {"a": 3.908, "c": 22.232}, "sites": [["K", "3a", 0, 0, 0], ["Sc", "3a", 0, 0, 0.4939], ["Se", "3a", 0, 0, 0.2291], ["S", "3a", 0, 0, 0.7661]], "relaxed_in": "r²SCAN", "starting_structure": "a calculated one from the Open Quantum Materials Database"}, "values": {"conductivity_W_per_m_K": 2.2, "conductivity_by_axis_W_per_m_K": {"a": 2.6, "b": 2.6, "c": 1.4}, "isotopically_pure_conductivity_W_per_m_K": 2.2, "conductivity_in_100_nm_grains_W_per_m_K": 1.9, "conductivity_by_axis_within_one_100_nm_grain_W_per_m_K": {"a": 2.2, "b": 2.2, "c": 1.1}, "frequency_below_which_heat_is_carried_in_100_nm_grains_cm-1": {"50%": 82, "90%": 180}, "percent_of_heat_by_the_lowest_three_branches_in_100_nm_grains": 76, "lattice_thermal_diffusivity_mm2_per_s": 1.3, "isochoric_heat_capacity_MJ_per_m3_K": 1.66, "heat_carriers": {"median_free_path_nm": 7.0, "median_speed_km_per_s": 2.5, "median_lifetime_ps": 2.8, "percent_of_heat_capacity_that_carries_half_the_heat": 3.8}, "frequency_below_which_heat_is_carried_cm-1": {"50%": 75, "90%": 164}, "percent_of_heat_by_frequency_cm-1": {"0 to 50": 27, "50 to 100": 44, "100 to 150": 19, "150 to 200": 4, "200 to 250": 2, "250 to 300": 5}, "percent_of_heat_by_branch": {"1": 29, "2": 28, "3": 22, "4": 4, "5": 6, "6": 1, "7 to 12": 10}, "modes_that_carry_the_most_heat": [{"branch": 3, "at": "q = (1/21, 0, 0)", "equivalent_wavevectors": 6, "frequency_cm-1": 26, "speed_km_per_s": 5.6, "lifetime_ps": 18, "percent_of_heat": 3.2}, {"branch": 1, "at": "q = (0, 1/21, 1/3)", "equivalent_wavevectors": 6, "frequency_cm-1": 21, "speed_km_per_s": 3.2, "lifetime_ps": 42, "percent_of_heat": 2.3}, {"branch": 2, "at": "q = (1/21, 0, 1/3)", "equivalent_wavevectors": 6, "frequency_cm-1": 22, "speed_km_per_s": 3.2, "lifetime_ps": 38, "percent_of_heat": 2.0}, {"branch": 2, "at": "q = (1/21, 0, 0)", "equivalent_wavevectors": 6, "frequency_cm-1": 15, "speed_km_per_s": 3.3, "lifetime_ps": 30, "percent_of_heat": 1.8}, {"branch": 3, "at": "q = (0, 0, 1/3)", "equivalent_wavevectors": 2, "frequency_cm-1": 26, "speed_km_per_s": 5.0, "lifetime_ps": 19, "percent_of_heat": 1.1}, {"branch": 3, "at": "q = (1/21, 1/21, 0)", "equivalent_wavevectors": 6, "frequency_cm-1": 45, "speed_km_per_s": 5.2, "lifetime_ps": 8.4, "percent_of_heat": 1.0}, {"branch": 1, "at": "q = (1/21, 0, 1/3)", "equivalent_wavevectors": 6, "frequency_cm-1": 18, "speed_km_per_s": 2.6, "lifetime_ps": 29, "percent_of_heat": 1.0}, {"branch": 1, "at": "q = (1/21, 1/21, 1/3)", "equivalent_wavevectors": 12, "frequency_cm-1": 29, "speed_km_per_s": 3.3, "lifetime_ps": 8.9, "percent_of_heat": 0.8}], "heat_capacity_weighted_anharmonic_linewidth_percent_of_frequency": 3.7, "cubic_forces_at_classical_thermal_displacements_percent_of_harmonic": 27, "four_phonon_percent_of_heat_carrying_phonons_scattering": 13, "tunnelling_percent_of_conductivity": 8}, "ground_state": {"method": "r²SCAN", "program": "dft", "energy_above_hull_meV_per_atom": 6, "magnetic_order": "none"}, "notes_on_the_results": {"notes": ["The conductivity would be 19% higher without four-phonon scattering, and 2% lower in the relaxation-time approximation.", "Our own correction for the longest sound waves, which phono3py's mesh samples poorly, gives 6% of the conductivity.", "The grains' walls are taken to scatter every phonon. The conductivity in grains includes 0.18 W/(m K) of tunnelling, which was calculated again with the walls' scattering added to the modes' widths. The values by axis within one grain include tunnelling.", "Tunnelling isn't calculated again for the mean values without four-phonon scattering and with one isotope of each element, but is held at 0.18 W/(m K).", "By the fitted force constants, the lowest optical mode at Γ is 112 cm⁻¹, moving the atoms mostly perpendicular to c, with 78% of its kinetic energy on K, 11% on Sc and 10% on Se; and the lowest mode of the waves that double the cell, at q = (0, 0, 3/2), is 52 cm⁻¹, moving the atoms mostly perpendicular to c, with 51% of its kinetic energy on Se, 33% on Sc and 16% on S. A mode can be low because its atoms are heavy, so these shares needn't show which atom is held most loosely.", "A separate calculation of its harmonic spectrum, by frozen waves, found no imaginary mode at its own wavevectors."]}, "run_times": {"this_property": ["Drawing of randomly displaced supercells: 1 s on 4 vCPUs (AMD EPYC).", "r²SCAN single point, 32 runs: from 6 s (32 atoms, 12 k-points) to 43 s (32 atoms, 24 k-points) on 16 vCPUs, summing to 8.2 min.", "r²SCAN single point, 122 runs: from 13 s (16 atoms, 20 k-points) to 61 s (32 atoms, 10 k-points) on 4 vCPUs (Intel Xeon), summing to 56 min.", "r²SCAN DFPT permittivity and Born charges with their ground state (4 atoms, 196 k-points, 784-point k-mesh for the density and further k-points of its own for the field's response): 81 s on 4 vCPUs (Intel Xeon).", "phono3py and FourPhonon, phonon Boltzmann transport with three-phonon scattering and randomly sampled four-phonon processes, after a fit of force constants to given forces (4 atoms, 3,969 three-phonon q-points): 3.4 min on 16 vCPUs (AMD EPYC).", "Together these used 6.9 vCPU-hours."]}}